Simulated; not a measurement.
{"formula": "Zr2Ni3Si", "space_group": "R-3m", "property": "relaxed structure and formation energy", "method": {"name": "r²SCAN", "program": "dft", "known_error": "On alloys and other crystals with few anions or none in our tests, it missed measured formation enthalpies by 0.05 eV per atom and volumes by 1.5% on average. Its competing phases and elements may have used any of our builds. Put on one zero, their energies agreed within 0.13 meV per atom in nine of ten, but about one magnetic run in fifty ended in another state."}, "notes": ["A learned potential took the relaxation's first steps, and DFT finished it. No distortion of lower symmetry was looked for, except any that an order of spins or orbitals brings, so the crystal may be unstable against one.", "The hull is built from a list of measured and predicted phases of these elements, in the same method. Most of those were relaxed by a learned potential and then loosely by DFT, which in a few left the potential's cell as it was.", "In our tests the cohesive energies of 22 transition metals missed by 0.4 eV per atom on average, and a compound carries its elements' errors in proportion.", "The states at the Fermi level are averaged over about 0.1 eV.", "The formation energy is relative to ω-Zr (lower in r²SCAN than its usual form), ferromagnetic fcc Ni and diamond Si."], "values": {"formation_energy_eV_per_atom": -0.613, "energy_above_hull_meV_per_atom": 78, "cohesive_energy_eV_per_atom": 5.61, "band_gap_eV": 0.0, "states_at_fermi_level_per_eV_per_atom": 0.86, "unenhanced_sommerfeld_coefficient_mJ_per_K2_per_mol_of_atoms": 2.02, "density_g_per_cm3": 7.69, "volume_Å3_per_atom": 13.91, "magnetic_order": "none", "dimensions_of_bonding": 3, "is_polar": false, "nearest_neighbours_Å": {"Ni–Si": 2.43, "Zr–Ni": 2.86}, "neighbours": {"Zr": "9 Ni (3 at 2.86 and 6 at 2.87 Å), 4 Zr (1 at 2.90 and 3 at 3.04 Å) and 3 Si at 2.91 Å", "Ni": "2 Si at 2.43 Å, 4 Ni at 2.48 Å and 6 Zr (2 at 2.86 and 4 at 2.87 Å) [icosahedron]", "Si": "6 Ni at 2.43 Å and 6 Zr at 2.91 Å [icosahedron]"}, "lowest_mixture_of_other_formulas": [{"formula": "ZrNiSi", "space_group": "Pnma", "share_of_atoms": 0.5, "formation_energy_eV_per_atom": -0.936, "structure_is_from": "the Materials Project"}, {"formula": "ZrNi3", "space_group": "P6_3/mmc", "share_of_atoms": 0.333, "formation_energy_eV_per_atom": -0.441, "structure_is_from": "the Materials Project"}, {"formula": "ZrNi", "space_group": "Cmcm", "share_of_atoms": 0.167, "formation_energy_eV_per_atom": -0.456, "structure_is_from": "the Materials Project"}], "energy_above_that_mixture_meV_per_atom": 78}, "structure": {"cell": {"a": 4.956, "c": 11.772}, "sites": [["Zr", "6c", 0, 0, 0.3767], ["Ni", "9d", 0.5, 0, 0.5], ["Si", "3a", 0, 0, 0]], "relaxed_in": "r²SCAN", "before_relaxation": {"source": "a calculated one from the Alexandria database", "space_group": "R-3m", "cell": {"a": 4.993, "c": 11.916}, "sites": [["Zr", "6c", 0, 0, 0.3762], ["Ni", "9d", 0.5, 0, 0.5], ["Si", "3a", 0, 0, 0]]}}, "notes_on_the_results": {"notes": ["Another structure of this formula, one from the Materials Project in space group P6_3/mmc, lies 26 meV per atom below the crystal. That structure has a formation energy of −0.638 eV per atom and 14.0 Å³ per atom, and is listed with 12 atoms in its primitive cell. On its own mesh of k-points, that structure's gap is zero in r²SCAN.", "No lower state came from starting with parallel or opposed spins."]}, "run_times": {"relaxation_and_ground_state": ["The learned potential PET-OMat, first guess at the structure, which DFT may not use (6 atoms): 10 s on 4 vCPUs (AMD EPYC).", "r²SCAN single point, 13 runs: from 9 s (6 atoms, 8×8×8 k-mesh, light settings) to 49 s (6 atoms, 8×8×8 k-mesh, spin-polarised, light settings) on 4 vCPUs (Intel Xeon), summing to 4.6 min.", "r²SCAN single point, 3 runs (12 atoms, 256 k-points, spin-polarised, light settings): 23 to 33 s each on 16 vCPUs (Intel Xeon), summing to 85 s.", "r²SCAN relaxation (6 atoms, 8×8×8 k-mesh, 4 steps): 13 s on 4 vCPUs (Intel Xeon).", "r²SCAN single point with band energies (6 atoms, 8×8×8 k-mesh, bands at 278 k-points): 14 s on 4 vCPUs (Intel Xeon).", "Together these used 44 vCPU-minutes."]}}